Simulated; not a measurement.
{"formula": "Na4SiO4", "space_group": "P-1", "property": "Seebeck coefficient against doping and temperature", "of": {"carriers": "electrons"}, "method": {"name": "Boltzmann equation at a constant relaxation time, on r²SCAN's bands with spin–orbit coupling", "program": "The DFT code and BoltzTraP2 26.3.1", "known_error": "In our only tests with gaps over 1 eV in r²SCAN, on three oxides and TiCoSb, whose gaps reach 2.2 eV, it fell short of all 14 measured coefficients, typically by a third."}, "notes": ["BoltzTraP2 interpolated the bands from 214 k-points that symmetry leaves distinct, and misses further points near the edges by about 1 meV.", "Each mass is that of one parabolic band with as many electrons and the same conductivity or Seebeck coefficient.", "The values without an axis are for grains of all orientations side by side. In so low a symmetry the axes are the conductivity's principal ones, which are found anew at each doping and temperature.", "While one sign of carrier conducts, the coefficient depends on how the relaxation time changes with energy, and not on its length. The second set of values has scattering in proportion to the density of states, which in doped crystals missed measurements by more, nearly always falling short, and sometimes had the wrong sign.", "The highest power factor is sought among the dopings of 10¹⁷ to 10²¹ per cm³ that give the coefficient the carriers' own sign, and leave the Fermi level within 0.5 eV of the gap.", "Doping only moves the Fermi level in the static crystal's bands, which is crude at 10²¹ per cm³. Phonon drag and polarons are left out, and whether the crystal can be so doped or so heated isn't calculated.", "The remaining notes are on the crystal's structure and ground state.", "The gap in r²SCAN is typically 20 to 30% too narrow, by our tests."], "caution": "Some of these results are doubtful; see the notes after them.", "structure": {"cell": {"a": 5.554, "b": 5.561, "c": 8.387, "alpha": 71.81, "beta": 80.85, "gamma": 67.52}, "sites": [["Na", "2i", 0.2315, 0.4825, 0.0622], ["Na", "2i", 0.2362, 0.597, 0.67], ["Na", "2i", 0.2566, 0.2357, 0.4814], ["Na", "2i", 0.2665, 0.0457, 0.8901], ["Si", "2i", 0.2242, 0.843, 0.252], ["O", "2i", 0.0419, 0.15, 0.1479], ["O", "2i", 0.0414, 0.6534, 0.3061], ["O", "2i", 0.3537, 0.8466, 0.4129], ["O", "2i", 0.4638, 0.7089, 0.1255]], "relaxed_in": "r²SCAN", "starting_structure": "a calculated one from the Materials Project"}, "values": {"net_doping_per_cm3": [1e+18, 1e+19, 1e+20, 1e+21], "seebeck_coefficient_microvolt_per_K": {"300 K": [-398, -208, -66, null], "600 K": [-489, -293, -120, null], "900 K": [-542, -345, -162, null]}, "seebeck_coefficient_with_scattering_by_density_of_states_microvolt_per_K": {"300 K": [-349, -166, -42, null], "600 K": [-440, -246, -84, null], "900 K": [-492, -296, -120, null]}, "seebeck_coefficient_by_axis_microvolt_per_K": {"best conducting": {"300 K": [-398, -208, -66, null], "600 K": [-489, -293, -121, null], "900 K": [-542, -346, -162, null]}, "second": {"300 K": [-398, -208, -66, null], "600 K": [-489, -293, -121, null], "900 K": [-542, -346, -163, null]}, "third": {"300 K": [-398, -208, -66, null], "600 K": [-488, -293, -120, null], "900 K": [-542, -345, -162, null]}}, "conductivity_over_relaxation_time_1e18_per_ohm_m_s": {"300 K": [0.058, 0.58, 5.5, null], "600 K": [0.057, 0.56, 5.5, null], "900 K": [0.055, 0.55, 5.3, null]}, "conductivity_over_relaxation_time_by_axis_1e18_per_ohm_m_s": {"best conducting": {"300 K": [0.06, 0.59, 5.7, null], "600 K": [0.058, 0.58, 5.6, null], "900 K": [0.057, 0.56, 5.5, null]}, "second": {"300 K": [0.058, 0.57, 5.5, null], "600 K": [0.056, 0.56, 5.4, null], "900 K": [0.055, 0.55, 5.3, null]}, "third": {"300 K": [0.057, 0.57, 5.4, null], "600 K": [0.055, 0.55, 5.3, null], "900 K": [0.054, 0.53, 5.2, null]}}, "fermi_level_above_the_conduction_band_bottom_eV": {"300 K": [-0.05, 0.02, 0.16, null], "600 K": [-0.16, -0.04, 0.14, null], "900 K": [-0.29, -0.11, 0.12, null]}, "conductivity_mass_in_electron_masses": {"300 K": [0.49, 0.49, 0.51, null], "600 K": [0.5, 0.5, 0.52, null], "900 K": [0.51, 0.51, 0.53, null]}, "seebeck_mass_in_electron_masses": {"300 K": [0.48, 0.48, 0.48, null], "600 K": [0.48, 0.48, 0.49, null], "900 K": [0.49, 0.49, 0.49, null]}, "highest_power_factor_over_relaxation_time_1e10_W_per_m_K2_s": {"300 K": 2.9, "600 K": 8.0, "900 K": 14}, "doping_at_that_power_factor_per_cm3": {"300 K": 3e+19, "600 K": 8e+19, "900 K": 2e+20}, "seebeck_coefficient_at_that_power_factor_microvolt_per_K": {"300 K": -131, "600 K": -133, "900 K": -134}, "gap_of_these_bands_eV": 3.97}, "ground_state": {"method": "r²SCAN", "program": "dft", "energy_above_hull_meV_per_atom": 0, "magnetic_order": "none"}, "notes_on_the_results": {"notes": ["The bands have a gap of 3.97 eV, against a gap of 3.98 eV without spin–orbit coupling.", "Within 0.3 eV of their bottom, the conduction bands have minima at Γ (one valley).", "A null Seebeck coefficient at one doping is where the Fermi level would lie over 0.5 eV beyond the gap, which wasn't calculated."]}, "run_times": {"this_property": ["r²SCAN+SOC single point with band energies, 3 runs (18 atoms, 48 k-points): from 20 s (bands at 53 k-points) to 36 s (bands at 99 k-points) on 16 vCPUs (AMD EPYC), summing to 87 s.", "BoltzTraP2, band interpolation and Boltzmann transport (18 atoms, 13 bands, 214 irreducible k-points): 7 s on 4 vCPUs (Intel Xeon).", "BoltzTraP2, band interpolation and search for valleys (18 atoms, 13 bands, 214 irreducible k-points): 4 s on 4 vCPUs (Intel Xeon).", "Together these used 24 vCPU-minutes."]}}